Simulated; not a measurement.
{"formula": "Y2AgZn2", "space_group": "C2/m", "property": "electric field gradients and quadrupole couplings", "method": {"name": "r²SCAN", "program": "dft", "known_error": "In our tests on 74 crystals, 83 quadrupole couplings of various elements lay typically 10% from the measured ones, and within 25% four times in five, though small ones can be far off."}, "notes": ["The gradients are for atoms at rest. Vzz is the tensor's principal value of largest size. A coupling is the size of eQVzz/h, for the isotope's tabulated quadrupole moment Q (Stone, IAEA, INDC(NDS)-0833, 2021). A site's number counts its element's sites in the structure's order."], "caution": "Some of these results are doubtful; see the notes after them.", "values": {"sites": {"Y1": {"Vzz_1e21_V_per_m2": 3.25, "asymmetry": 0.01}, "Y2": {"Vzz_1e21_V_per_m2": 4.37, "asymmetry": 0.89}, "Ag": {"Vzz_1e21_V_per_m2": 10.1, "asymmetry": 0.59}, "Zn1": {"Vzz_1e21_V_per_m2": 4.64, "asymmetry": 0.17, "Vzz_axis": "at 77° to its shortest bond (to Zn)", "isotope": "67Zn", "quadrupole_coupling_size_MHz": 13.7, "highest_NQR_line_MHz": 4.08}, "Zn2": {"Vzz_1e21_V_per_m2": 4.68, "asymmetry": 0.2, "Vzz_axis": "along a", "isotope": "67Zn", "quadrupole_coupling_size_MHz": 13.8, "highest_NQR_line_MHz": 4.11}}}, "structure": {"cell": {"a": 10.085, "b": 4.553, "c": 10.642, "beta": 115.96}, "sites": [["Y", "4i", 0.0128, 0, 0.3314], ["Y", "4i", 0.1945, 0, 0.1077], ["Ag", "4i", 0.2762, 0, 0.6521], ["Zn", "4i", 0.3633, 0, 0.4324], ["Zn", "4i", 0.4852, 0, 0.1098]], "relaxed_in": "r²SCAN", "starting_structure": "a calculated one from the Alexandria database"}, "ground_state": {"method": "r²SCAN", "program": "dft", "energy_above_hull_meV_per_atom": 59, "magnetic_order": "none"}, "notes_on_the_results": {"notes": ["At Y1, Y2 and Ag, a coarser mesh of k-points may change the gradient by up to a quarter, or by 0.04 × 10²¹ V/m² where it is small.", "Where the asymmetry is near 1, Vzz's sign and axis say little."]}, "run_times": {"this_property": ["r²SCAN single point with electric field gradients, 2 runs (10 atoms): 22 s (960 k-points) and 27 s (1,920 k-points) on 16 vCPUs (AMD EPYC)."]}}